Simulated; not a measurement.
{"material": "amorphous Ti₀.₇Si₀.₃O₂ on 4H-SiC", "family": "amorphous insulators on GaN and silicon carbide", "design": {"channel": "4H-SiC", "host": "Ti", "guest": "Si", "share": 0.3, "nitrogen": 0}, "what": "band alignment of amorphous Ti₀.₇Si₀.₃O₂ on 4H-SiC(0001)", "method": "The line-up is the mean of 10 stacks in r²SCAN, and the insulator's edges are the median of 6 vibrating cells in dielectric-dependent PBE0. All were quenched with the learned potential PET-MAD. The channel's edges are HSE06's, with spin–orbit coupling. The code is our DFT code, but for the channel's lattice and spin–orbit shift and the permittivity, which are VASP's. The interfaces are abrupt, with no interlayer. A stack has a gap if r²SCAN gives it over 0.3 eV at its one k-point. The others are averaged in, and the barriers are unsound if they are the majority. VASP is version 6.6.1, in our patched build r9 for the channel, and our patched build r10 for the permittivity. Stacks and cells of the glass are tested by their structures, with limits of our own, and those that fail are left out of the means. A stack fails if no chain of bonds leads through its insulator, if it holds a molecule of N₂, or if it partly crystallised. A cell of the glass fails for either of the last two reasons, and also counts as partly crystallised if neighbouring cations' bond-order vectors q₆ overlap by over 0.5 on average. One with a bond between two anions is also run in r²SCAN on 2×2×2 k-points, and fails unless it has a gap of at least 0.5 eV there. Any that fail several tests are counted under only one. The method's own check against measurements was made without these tests. In 5 of the 6 cells of the glass that count, the conduction edge passes over a different number of empty levels in the snapshot than at rest, so its shift with the vibrations is partly a change of level. PET-MAD gives forces in two ways, as the gradient of its energy and by a quicker direct prediction, which needn't agree with it. The glass alone was quenched with the gradient. The stacks, and the glasses in the method's own check against measurements, were quenched with the direct forces. On average, the middles of the stacks' films are 99% as dense as the glass. The optical permittivity is from r²SCAN in VASP.", "check_against_measurements": {"summary": "Barriers for holes were compared with 18 photoemission values from three groups, mostly of simple oxides on GaN. A change of insulator within one group's values was 0.63 eV off, against 1.03 eV for predicting no change, but among the metal oxides alone it was hardly better than predicting no change. Barriers for electrons failed the same check (1.6 eV off, no better than no change), and oxynitrides, the interface's own dipole and the other properties are unchecked.", "properties": {"barrier for holes": {"bar": "missed, with an error in a change of 0.63 eV, where 0.5 was allowed and predicting no change gives 1.03", "least_change_taken_as_resolved": "0.65 eV"}}, "failed": {"barrier for electrons": "an error in a change of 1.63 eV, against a bar of 0.50 and 1.60 for predicting no change"}}, "known_limit": "Against 12 measured cases on GaN and SiC, ten of this method's conduction edges were within about 0.8 eV, as often high as low. MgO's was about 3 eV too low, and that of an oxide of Al and Ti 1.5 eV too high. So a change in the barrier for electrons between insulators was no better than predicting none.", "caveats": ["By our own rule, a cell is partly crystallised if its cations' strongest Bragg peak is over half a perfect crystal's. Glassy ones have 0.15 to 0.4 of it, and some lie between.", "The hybrid's gaps of these glasses can miss those of real films by about 2 eV either way. Silica's is 9.9 eV against a measured 8.9 (Afanas'ev and Stesmans, 2000), and MgO's barriers on GaN are 2.3 eV for holes and 0.1 for electrons, against a measured 1.2 and 2.8 (Supardan and colleagues, 2019)."], "percent_of_stacks_with_a_gap": 100.0, "channel_gap_ev": 3.137, "values": {"electron_barrier_ev": 0.347, "hole_barrier_ev": 2.488, "insulator_gap_ev": 5.971, "density_g_cm3": 2.544, "optical_permittivity": 3.26}, "standard_errors_of_sampling": {"electron_barrier_ev": 0.127, "hole_barrier_ev": 0.118, "insulator_gap_ev": 0.158, "density_g_cm3": 0.046, "optical_permittivity": 0.069}, "tests_of_the_structures": {"stacks": {"calculated": 10, "passed": 10}, "cells_of_the_glass": {"calculated": 6, "passed": 6}}, "definitions": "The barrier for holes is the channel's valence edge less the insulator's, and that for electrons is the insulator's conduction edge less the channel's. By our own rule, the glass's valence edge passes over one filled level for every 20 anions, which in oxides usually puts it 0.2 to 0.7 eV under the highest, and with nitrogen can put it further. Its conduction edge passes over up to as many empty levels that are spread over fewer than ten atoms.", "run_times": ["r²SCAN and HSE06 on the channel's crystal in our DFT code (8 atoms): 8 s on 16 vCPUs (Intel Xeon).", "melt and quench of the insulator on the channel with PET-MAD, 10 runs (279 atoms): 758 to 2,045 s each on 16 vCPUs (AMD EPYC, Intel Xeon).", "r²SCAN relaxation of the stack in our DFT code, 10 runs (375 atoms): 203 to 342 s each on 16 vCPUs (AMD EPYC, Intel Xeon).", "melt, quench and vibrations of the glass with PET-MAD, on its energy's gradient, 6 runs (108 atoms): 2,874 to 3,163 s each on 4 vCPUs (Intel Xeon).", "r²SCAN relaxation of the glass in our DFT code, 6 runs (108 atoms): 190 to 304 s each on 16 vCPUs (AMD EPYC).", "levels of the glass in our DFT code, once with HSE06 and twice with dielectric-dependent PBE0, 6 runs (108 atoms): 334 to 1,108 s each on 16 vCPUs (AMD EPYC, Intel Xeon)."]}